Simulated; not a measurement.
{"series": "On CaF₂(111), one Ca atom takes one C₂H₅ after another", "what_changes": "their number", "about": "These values are gathered from the members' own records, and the series may have further members that aren't given here. A pair of members is compared in the methods that have both. The methods disagree on it if two put it in opposite orders, each by more than any stated margin, and it's otherwise too close to tell if one is within that margin. Signs are counted likewise. A percentage is null where the mean size is within the margin. Agreement between methods doesn't show that they're right.", "quantities": [{"quantity": "the energy to take up the last ligand from its acid, in eV", "methods_and_checks": ["A model of a step in thermal atomic layer etching. Materials and reagents are varied systematically, so this pair needn't be a known or workable etch. Each value is the energy of its equation's right side less the left, so a large positive one is a very unfavourable step. What isn't in square brackets is a gas. Each gas is the one written molecule, though some would condense or form dimers, as those of Al and Ga do strongly. Plane-wave PAW DFT, with no zero-point terms. Learned potentials proposed the structures, r²SCAN+rVV10 converged them, and any other method is a single point on those. RPBE has no dispersion term, so can put a state that dispersion binds, as it does a large adsorbed molecule, far too high. This sort missed our check against the temperatures at which chlorosilanes and TiCl₄ begin to etch fluoride powders, which tests only an order. Over 17 cases, the energy of an atom's whole removal from one flat face in r²SCAN+rVV10 put 28 of 38 like pairs (74%) in the measured order, where the mark was 75% and chance gives 50%. Those cases rest on seven slabs, and no other ligand or sort of surface was tested. With two or more ligands on the atom, one search alone can miss a far lower form. "], "members": [{"member": "1", "note": "[surface] + C₂H₆ → [Ca with 1 C₂H₅] + HF.", "r²SCAN+rVV10": 3.34, "HSE06-D3(BJ)": 3.18, "rev-vdW-DF2": 3.3, "RPBE": 3.55, "ωB97M-V": 3.29}, {"member": "2", "note": "[Ca with 1 C₂H₅] + C₂H₆ → [Ca with 2 C₂H₅] + HF. With 2 C₂H₅, a form with a ligand on a neighbouring atom may lie lower.", "r²SCAN+rVV10": 3.35, "HSE06-D3(BJ)": 3.19, "rev-vdW-DF2": 3.3, "RPBE": 3.62, "ωB97M-V": 3.29}], "agreement": {"margin": 0.03, "all methods but RPBE": {"on_each_member's_sign": {"agree": 2, "disagree": 0}, "on_each_pair's_order": {"agree": 0, "disagree": 0, "too_close_to_tell": 1}}, "all methods": {"on_each_member's_sign": {"agree": 2, "disagree": 0}, "on_each_pair's_order": {"agree": 0, "disagree": 0, "too_close_to_tell": 1}}, "HSE06-D3(BJ) against r²SCAN+rVV10": {"on_each_member's_sign": {"agree": 2, "disagree": 0}, "on_each_pair's_order": {"agree": 0, "disagree": 0, "too_close_to_tell": 1}, "mean_difference": -0.16, "mean_absolute_difference_as_percent_of_the_mean_size": 4.8, "mean_absolute_difference_in_changes_between_members_as_percent_of_their_mean_size": null}, "rev-vdW-DF2 against r²SCAN+rVV10": {"on_each_member's_sign": {"agree": 2, "disagree": 0}, "on_each_pair's_order": {"agree": 0, "disagree": 0, "too_close_to_tell": 1}, "mean_difference": -0.045, "mean_absolute_difference_as_percent_of_the_mean_size": 1.3, "mean_absolute_difference_in_changes_between_members_as_percent_of_their_mean_size": null}, "ωB97M-V against r²SCAN+rVV10": {"on_each_member's_sign": {"agree": 2, "disagree": 0}, "on_each_pair's_order": {"agree": 0, "disagree": 0, "too_close_to_tell": 1}, "mean_difference": -0.055, "mean_absolute_difference_as_percent_of_the_mean_size": 1.6, "mean_absolute_difference_in_changes_between_members_as_percent_of_their_mean_size": null}, "RPBE against r²SCAN+rVV10": {"on_each_member's_sign": {"agree": 2, "disagree": 0}, "on_each_pair's_order": {"agree": 0, "disagree": 0, "too_close_to_tell": 1}, "mean_difference": 0.24, "mean_absolute_difference_as_percent_of_the_mean_size": 7.2, "mean_absolute_difference_in_changes_between_members_as_percent_of_their_mean_size": null}}}, {"quantity": "the energy for the atom to leave with its ligands, in eV", "methods_and_checks": ["A model of a step in thermal atomic layer etching. Materials and reagents are varied systematically, so this pair needn't be a known or workable etch. Each value is the energy of its equation's right side less the left, so a large positive one is a very unfavourable step. What isn't in square brackets is a gas. Each gas is the one written molecule, though some would condense or form dimers, as those of Al and Ga do strongly. Plane-wave PAW DFT, with no zero-point terms. Learned potentials proposed the structures, r²SCAN+rVV10 converged them, and any other method is a single point on those. RPBE has no dispersion term, so can put a state that dispersion binds, as it does a large adsorbed molecule, far too high. This sort missed our check against the temperatures at which chlorosilanes and TiCl₄ begin to etch fluoride powders, which tests only an order. Over 17 cases, the energy of an atom's whole removal from one flat face in r²SCAN+rVV10 put 28 of 38 like pairs (74%) in the measured order, where the mark was 75% and chance gives 50%. Those cases rest on seven slabs, and no other ligand or sort of surface was tested. With two or more ligands on the atom, one search alone can miss a far lower form. "], "members": [{"member": "1", "note": "[Ca with 1 C₂H₅] → [vacancy] + CaF(C₂H₅).", "r²SCAN+rVV10": 6.12, "HSE06-D3(BJ)": 6.09, "rev-vdW-DF2": 5.5, "RPBE": 4.07, "ωB97M-V": 6.22}, {"member": "2", "note": "[Ca with 2 C₂H₅] → [vacancy] + Ca(C₂H₅)₂. With 2 C₂H₅, a form with a ligand on a neighbouring atom may lie lower.", "r²SCAN+rVV10": 5.66, "HSE06-D3(BJ)": 5.71, "rev-vdW-DF2": 5.03, "RPBE": 3.34, "ωB97M-V": 5.81}], "agreement": {"margin": 0.03, "all methods but RPBE": {"on_each_member's_sign": {"agree": 2, "disagree": 0}, "on_each_pair's_order": {"agree": 1, "disagree": 0}}, "all methods": {"on_each_member's_sign": {"agree": 2, "disagree": 0}, "on_each_pair's_order": {"agree": 1, "disagree": 0}}, "HSE06-D3(BJ) against r²SCAN+rVV10": {"on_each_member's_sign": {"agree": 2, "disagree": 0}, "on_each_pair's_order": {"agree": 1, "disagree": 0}, "mean_difference": 0.01, "mean_absolute_difference_as_percent_of_the_mean_size": 0.7, "mean_absolute_difference_in_changes_between_members_as_percent_of_their_mean_size": 17.4}, "rev-vdW-DF2 against r²SCAN+rVV10": {"on_each_member's_sign": {"agree": 2, "disagree": 0}, "on_each_pair's_order": {"agree": 1, "disagree": 0}, "mean_difference": -0.625, "mean_absolute_difference_as_percent_of_the_mean_size": 10.6, "mean_absolute_difference_in_changes_between_members_as_percent_of_their_mean_size": 2.2}, "ωB97M-V against r²SCAN+rVV10": {"on_each_member's_sign": {"agree": 2, "disagree": 0}, "on_each_pair's_order": {"agree": 1, "disagree": 0}, "mean_difference": 0.125, "mean_absolute_difference_as_percent_of_the_mean_size": 2.1, "mean_absolute_difference_in_changes_between_members_as_percent_of_their_mean_size": 10.9}, "RPBE against r²SCAN+rVV10": {"on_each_member's_sign": {"agree": 2, "disagree": 0}, "on_each_pair's_order": {"agree": 1, "disagree": 0}, "mean_difference": -2.19, "mean_absolute_difference_as_percent_of_the_mean_size": 37.1, "mean_absolute_difference_in_changes_between_members_as_percent_of_their_mean_size": 58.7}}}, {"quantity": "the energy of the whole removal from this site, in eV", "methods_and_checks": ["A model of a step in thermal atomic layer etching. Materials and reagents are varied systematically, so this pair needn't be a known or workable etch. Each value is the energy of its equation's right side less the left, so a large positive one is a very unfavourable step. What isn't in square brackets is a gas. Each gas is the one written molecule, though some would condense or form dimers, as those of Al and Ga do strongly. Plane-wave PAW DFT, with no zero-point terms. Learned potentials proposed the structures, r²SCAN+rVV10 converged them, and any other method is a single point on those. RPBE has no dispersion term, so can put a state that dispersion binds, as it does a large adsorbed molecule, far too high. This sort missed our check against the temperatures at which chlorosilanes and TiCl₄ begin to etch fluoride powders, which tests only an order. Over 17 cases, the energy of an atom's whole removal from one flat face in r²SCAN+rVV10 put 28 of 38 like pairs (74%) in the measured order, where the mark was 75% and chance gives 50%. Those cases rest on seven slabs, and no other ligand or sort of surface was tested. With two or more ligands on the atom, one search alone can miss a far lower form. "], "members": [{"member": "1", "note": "[surface] + C₂H₆ → [vacancy] + CaF(C₂H₅) + HF.", "r²SCAN+rVV10": 9.46, "HSE06-D3(BJ)": 9.27, "rev-vdW-DF2": 8.8, "RPBE": 7.62, "ωB97M-V": 9.52}, {"member": "2", "note": "[surface] + 2 C₂H₆ → [vacancy] + Ca(C₂H₅)₂ + 2 HF.", "r²SCAN+rVV10": 12.35, "HSE06-D3(BJ)": 12.09, "rev-vdW-DF2": 11.62, "RPBE": 10.51, "ωB97M-V": 12.39}], "agreement": {"margin": 0.03, "all methods but RPBE": {"on_each_member's_sign": {"agree": 2, "disagree": 0}, "on_each_pair's_order": {"agree": 1, "disagree": 0}}, "all methods": {"on_each_member's_sign": {"agree": 2, "disagree": 0}, "on_each_pair's_order": {"agree": 1, "disagree": 0}}, "HSE06-D3(BJ) against r²SCAN+rVV10": {"on_each_member's_sign": {"agree": 2, "disagree": 0}, "on_each_pair's_order": {"agree": 1, "disagree": 0}, "mean_difference": -0.225, "mean_absolute_difference_as_percent_of_the_mean_size": 2.1, "mean_absolute_difference_in_changes_between_members_as_percent_of_their_mean_size": 2.4}, "rev-vdW-DF2 against r²SCAN+rVV10": {"on_each_member's_sign": {"agree": 2, "disagree": 0}, "on_each_pair's_order": {"agree": 1, "disagree": 0}, "mean_difference": -0.695, "mean_absolute_difference_as_percent_of_the_mean_size": 6.4, "mean_absolute_difference_in_changes_between_members_as_percent_of_their_mean_size": 2.4}, "ωB97M-V against r²SCAN+rVV10": {"on_each_member's_sign": {"agree": 2, "disagree": 0}, "on_each_pair's_order": {"agree": 1, "disagree": 0}, "mean_difference": 0.05, "mean_absolute_difference_as_percent_of_the_mean_size": 0.5, "mean_absolute_difference_in_changes_between_members_as_percent_of_their_mean_size": 0.7}, "RPBE against r²SCAN+rVV10": {"on_each_member's_sign": {"agree": 2, "disagree": 0}, "on_each_pair's_order": {"agree": 1, "disagree": 0}, "mean_difference": -1.84, "mean_absolute_difference_as_percent_of_the_mean_size": 16.9, "mean_absolute_difference_in_changes_between_members_as_percent_of_their_mean_size": 0.0}}}, {"quantity": "the energy of the whole removal from the bulk crystal, in eV", "methods_and_checks": ["A model of a step in thermal atomic layer etching. Materials and reagents are varied systematically, so this pair needn't be a known or workable etch. Each value is the energy of its equation's right side less the left, so a large positive one is a very unfavourable step. What isn't in square brackets is a gas. Each gas is the one written molecule, though some would condense or form dimers, as those of Al and Ga do strongly. Plane-wave PAW DFT, with no zero-point terms. Learned potentials proposed the structures, r²SCAN+rVV10 converged them, and any other method is a single point on those. RPBE has no dispersion term, so can put a state that dispersion binds, as it does a large adsorbed molecule, far too high. This sort missed our check against the temperatures at which chlorosilanes and TiCl₄ begin to etch fluoride powders, which tests only an order. Over 17 cases, the energy of an atom's whole removal from one flat face in r²SCAN+rVV10 put 28 of 38 like pairs (74%) in the measured order, where the mark was 75% and chance gives 50%. Those cases rest on seven slabs, and no other ligand or sort of surface was tested. With two or more ligands on the atom, one search alone can miss a far lower form. "], "members": [{"member": "1", "note": "[Ca's share of the crystal] + C₂H₆ → CaF(C₂H₅) + HF.", "r²SCAN+rVV10": 7.53, "HSE06-D3(BJ)": 7.39, "rev-vdW-DF2": 7.0, "RPBE": 6.07, "ωB97M-V": 7.46}, {"member": "2", "note": "[Ca's share of the crystal] + 2 C₂H₆ → Ca(C₂H₅)₂ + 2 HF.", "r²SCAN+rVV10": 10.42, "HSE06-D3(BJ)": 10.2, "rev-vdW-DF2": 9.83, "RPBE": 8.96, "ωB97M-V": 10.33}], "agreement": {"margin": 0.03, "all methods but RPBE": {"on_each_member's_sign": {"agree": 2, "disagree": 0}, "on_each_pair's_order": {"agree": 1, "disagree": 0}}, "all methods": {"on_each_member's_sign": {"agree": 2, "disagree": 0}, "on_each_pair's_order": {"agree": 1, "disagree": 0}}, "HSE06-D3(BJ) against r²SCAN+rVV10": {"on_each_member's_sign": {"agree": 2, "disagree": 0}, "on_each_pair's_order": {"agree": 1, "disagree": 0}, "mean_difference": -0.18, "mean_absolute_difference_as_percent_of_the_mean_size": 2.0, "mean_absolute_difference_in_changes_between_members_as_percent_of_their_mean_size": 2.8}, "rev-vdW-DF2 against r²SCAN+rVV10": {"on_each_member's_sign": {"agree": 2, "disagree": 0}, "on_each_pair's_order": {"agree": 1, "disagree": 0}, "mean_difference": -0.56, "mean_absolute_difference_as_percent_of_the_mean_size": 6.2, "mean_absolute_difference_in_changes_between_members_as_percent_of_their_mean_size": 2.1}, "ωB97M-V against r²SCAN+rVV10": {"on_each_member's_sign": {"agree": 2, "disagree": 0}, "on_each_pair's_order": {"agree": 1, "disagree": 0}, "mean_difference": -0.08, "mean_absolute_difference_as_percent_of_the_mean_size": 0.9, "mean_absolute_difference_in_changes_between_members_as_percent_of_their_mean_size": 0.7}, "RPBE against r²SCAN+rVV10": {"on_each_member's_sign": {"agree": 2, "disagree": 0}, "on_each_pair's_order": {"agree": 1, "disagree": 0}, "mean_difference": -1.46, "mean_absolute_difference_as_percent_of_the_mean_size": 16.3, "mean_absolute_difference_in_changes_between_members_as_percent_of_their_mean_size": 0.0}}}, {"quantity": "the energy to take up the last ligand from another reagent, in eV", "methods_and_checks": ["A model of a step in thermal atomic layer etching. Materials and reagents are varied systematically, so this pair needn't be a known or workable etch. Each value is the energy of its equation's right side less the left, so a large positive one is a very unfavourable step. What isn't in square brackets is a gas. Each gas is the one written molecule, though some would condense or form dimers, as those of Al and Ga do strongly. Plane-wave PAW DFT, with no zero-point terms. Learned potentials proposed the structures, r²SCAN+rVV10 converged them, and any other method is a single point on those. RPBE has no dispersion term, so can put a state that dispersion binds, as it does a large adsorbed molecule, far too high. This sort missed our check against the temperatures at which chlorosilanes and TiCl₄ begin to etch fluoride powders, which tests only an order. Over 17 cases, the energy of an atom's whole removal from one flat face in r²SCAN+rVV10 put 28 of 38 like pairs (74%) in the measured order, where the mark was 75% and chance gives 50%. Those cases rest on seven slabs, and no other ligand or sort of surface was tested. With two or more ligands on the atom, one search alone can miss a far lower form. "], "members": [{"member": "1", "note": "[surface] + Zn(C₂H₅)₂ → [Ca with 1 C₂H₅] + ZnF(C₂H₅).", "r²SCAN+rVV10": 2.02, "HSE06-D3(BJ)": 1.97, "rev-vdW-DF2": 2.03, "RPBE": 2.27, "ωB97M-V": 2.03}, {"member": "2", "note": "[Ca with 1 C₂H₅] + Zn(C₂H₅)₂ → [Ca with 2 C₂H₅] + ZnF(C₂H₅). With 2 C₂H₅, a form with a ligand on a neighbouring atom may lie lower.", "r²SCAN+rVV10": 2.03, "HSE06-D3(BJ)": 1.97, "rev-vdW-DF2": 2.03, "RPBE": 2.34, "ωB97M-V": 2.03}], "agreement": {"margin": 0.03, "all methods but RPBE": {"on_each_member's_sign": {"agree": 2, "disagree": 0}, "on_each_pair's_order": {"agree": 0, "disagree": 0, "too_close_to_tell": 1}}, "all methods": {"on_each_member's_sign": {"agree": 2, "disagree": 0}, "on_each_pair's_order": {"agree": 0, "disagree": 0, "too_close_to_tell": 1}}, "HSE06-D3(BJ) against r²SCAN+rVV10": {"on_each_member's_sign": {"agree": 2, "disagree": 0}, "on_each_pair's_order": {"agree": 0, "disagree": 0, "too_close_to_tell": 1}, "mean_difference": -0.055, "mean_absolute_difference_as_percent_of_the_mean_size": 2.7, "mean_absolute_difference_in_changes_between_members_as_percent_of_their_mean_size": null}, "rev-vdW-DF2 against r²SCAN+rVV10": {"on_each_member's_sign": {"agree": 2, "disagree": 0}, "on_each_pair's_order": {"agree": 0, "disagree": 0, "too_close_to_tell": 1}, "mean_difference": 0.005, "mean_absolute_difference_as_percent_of_the_mean_size": 0.2, "mean_absolute_difference_in_changes_between_members_as_percent_of_their_mean_size": null}, "ωB97M-V against r²SCAN+rVV10": {"on_each_member's_sign": {"agree": 2, "disagree": 0}, "on_each_pair's_order": {"agree": 0, "disagree": 0, "too_close_to_tell": 1}, "mean_difference": 0.005, "mean_absolute_difference_as_percent_of_the_mean_size": 0.2, "mean_absolute_difference_in_changes_between_members_as_percent_of_their_mean_size": null}, "RPBE against r²SCAN+rVV10": {"on_each_member's_sign": {"agree": 2, "disagree": 0}, "on_each_pair's_order": {"agree": 0, "disagree": 0, "too_close_to_tell": 1}, "mean_difference": 0.28, "mean_absolute_difference_as_percent_of_the_mean_size": 13.8, "mean_absolute_difference_in_changes_between_members_as_percent_of_their_mean_size": null}}}, {"quantity": "the energy of the whole removal from this site by that reagent, in eV", "methods_and_checks": ["A model of a step in thermal atomic layer etching. Materials and reagents are varied systematically, so this pair needn't be a known or workable etch. Each value is the energy of its equation's right side less the left, so a large positive one is a very unfavourable step. What isn't in square brackets is a gas. Each gas is the one written molecule, though some would condense or form dimers, as those of Al and Ga do strongly. Plane-wave PAW DFT, with no zero-point terms. Learned potentials proposed the structures, r²SCAN+rVV10 converged them, and any other method is a single point on those. RPBE has no dispersion term, so can put a state that dispersion binds, as it does a large adsorbed molecule, far too high. This sort missed our check against the temperatures at which chlorosilanes and TiCl₄ begin to etch fluoride powders, which tests only an order. Over 17 cases, the energy of an atom's whole removal from one flat face in r²SCAN+rVV10 put 28 of 38 like pairs (74%) in the measured order, where the mark was 75% and chance gives 50%. Those cases rest on seven slabs, and no other ligand or sort of surface was tested. With two or more ligands on the atom, one search alone can miss a far lower form. "], "members": [{"member": "1", "note": "[surface] + Zn(C₂H₅)₂ → [vacancy] + CaF(C₂H₅) + ZnF(C₂H₅).", "r²SCAN+rVV10": 8.14, "HSE06-D3(BJ)": 8.06, "rev-vdW-DF2": 7.53, "RPBE": 6.34, "ωB97M-V": 8.26}, {"member": "2", "note": "[surface] + 2 Zn(C₂H₅)₂ → [vacancy] + Ca(C₂H₅)₂ + 2 ZnF(C₂H₅).", "r²SCAN+rVV10": 9.71, "HSE06-D3(BJ)": 9.65, "rev-vdW-DF2": 9.09, "RPBE": 7.95, "ωB97M-V": 9.87}], "agreement": {"margin": 0.03, "all methods but RPBE": {"on_each_member's_sign": {"agree": 2, "disagree": 0}, "on_each_pair's_order": {"agree": 1, "disagree": 0}}, "all methods": {"on_each_member's_sign": {"agree": 2, "disagree": 0}, "on_each_pair's_order": {"agree": 1, "disagree": 0}}, "HSE06-D3(BJ) against r²SCAN+rVV10": {"on_each_member's_sign": {"agree": 2, "disagree": 0}, "on_each_pair's_order": {"agree": 1, "disagree": 0}, "mean_difference": -0.07, "mean_absolute_difference_as_percent_of_the_mean_size": 0.8, "mean_absolute_difference_in_changes_between_members_as_percent_of_their_mean_size": 1.3}, "rev-vdW-DF2 against r²SCAN+rVV10": {"on_each_member's_sign": {"agree": 2, "disagree": 0}, "on_each_pair's_order": {"agree": 1, "disagree": 0}, "mean_difference": -0.615, "mean_absolute_difference_as_percent_of_the_mean_size": 6.9, "mean_absolute_difference_in_changes_between_members_as_percent_of_their_mean_size": 0.6}, "ωB97M-V against r²SCAN+rVV10": {"on_each_member's_sign": {"agree": 2, "disagree": 0}, "on_each_pair's_order": {"agree": 1, "disagree": 0}, "mean_difference": 0.14, "mean_absolute_difference_as_percent_of_the_mean_size": 1.6, "mean_absolute_difference_in_changes_between_members_as_percent_of_their_mean_size": 2.5}, "RPBE against r²SCAN+rVV10": {"on_each_member's_sign": {"agree": 2, "disagree": 0}, "on_each_pair's_order": {"agree": 1, "disagree": 0}, "mean_difference": -1.78, "mean_absolute_difference_as_percent_of_the_mean_size": 19.9, "mean_absolute_difference_in_changes_between_members_as_percent_of_their_mean_size": 2.5}}}]}